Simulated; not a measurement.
{"formula": "Mo3Pt", "space_group": "Pm-3n", "property": "phonon-limited electrical resistivity", "method": {"name": "Harmonic phonons and their coupling to the electrons by linear response in PBEsol, with spin–orbit coupling, and then the Boltzmann equation, whose result our own script scales to the converged plasma energy", "program": "dft", "known_error": "In our tests on 16 heavy metals it gave 0.6 to 1.3 times the measured resistivities, and typically 0.85 times."}, "notes": ["The mesh of phonons stands for a supercell 17 Å wide. The electrons' smearing of 0.4 eV, with which the phonons were calculated, can hide a weak charge-density wave. For the sums over the Fermi surface, the phonons and their coupling were interpolated onto a much denser mesh.", "In our tests on 19 superconductors, which were without spin–orbit coupling, λ in PBEsol missed the value inferred from experiment by a factor of 1.4 on average.", "It's in PBEsol since we don't run r²SCAN's linear response with spin–orbit coupling."], "caution": "Some of these results are doubtful; see the notes after them.", "structure": {"cell": {"a": 4.985}, "sites": [["Mo", "6c", 0.25, 0, 0.5], ["Pt", "2a", 0, 0, 0]], "relaxed_in": "r²SCAN", "starting_structure": "a calculated one from the Materials Project"}, "values": {"resistivity_300K_microohm_cm": 67, "resistivity_rise_300K_percent_per_K": 0.35, "resistivity_77K_microohm_cm": 12, "resistivity_of_8nm_wire_along_best_of_three_axes_300K_microohm_cm": 73, "current_weighted_mean_free_path_300K_nm": 1.8, "drude_lifetime_300K_fs": 3.5, "electronic_thermal_conductivity_by_wiedemann_franz_300K_W_per_m_K": 11, "plasma_energy_eV": 4.6, "root_mean_square_fermi_speed_1e6_m_per_s": 0.35, "states_of_both_spins_at_fermi_level_per_eV_per_atom": 1.01, "electron_phonon_coupling_lambda": 1.04, "transport_electron_phonon_coupling": 1.25, "phonon_energy_below_which_half_of_the_transport_coupling_lies_meV": 12, "phonon_energy_below_which_half_of_the_resistivity_at_77K_lies_meV": 9.6}, "ground_state": {"method": "r²SCAN", "program": "dft", "energy_above_hull_meV_per_atom": 70, "magnetic_order": "none"}, "notes_on_the_results": {"notes": ["A separate calculation in r²SCAN, without spin–orbit coupling, found an imaginary harmonic phonon, of 3.4i meV. So the crystal may distort, or its softest phonons may depend much on the method or the meshes, and these values may be well off.", "The values aren't for the structure given, but for the one to which it relaxes again in PBEsol without spin–orbit coupling, where its volume is 1.7% smaller.", "In μΩ cm, the resistivity is 1207 times the transport coupling, λ_tr, over the square of the plasma energy in eV, times 0.97 for how fully 300 K excites the phonons, and times 0.97 for the rest: the current favours the states that scatter least, and the bands change within kT of the Fermi level. The rise with temperature and the value at 77 K are by Ziman's formula, which at 77 K lay 10 to 80% above the full Boltzmann equation in our tests.", "The mean free path is so short that a real crystal's resistivity would begin to saturate, below the value given. The wire is a square one along an edge of the cubic cell, whose walls scatter every electron diffusely. Wires in other directions may differ: in our two tests on cubic metals, they gave up to 7% more in NiAl, and about twice as much in ReO₃.", "The mean free path isn't scaled to the converged plasma energy, and its convergence with the mesh for the Fermi surface wasn't checked. With an eighth of the points on the mesh for the Fermi surface, the resistivity comes out within 1%, and the wire's differs by 1%. The full mesh's density of states is within 3% of the converged one. There were 2 runs, in which the phonons' mesh, the k-points and the Fermi surface's mesh stood for supercells of the following widths. At 15, 30 and 89 Å, the softest phonons depended much on their interpolation, and λ was 1.09. The run at 17, 34 and 103 Å gave this result.", "The remaining notes are on the crystal's structure and ground state.", "Learned potentials relaxed some other structures of this formula and put them higher, and DFT didn't calculate them, so one may still be lower."]}, "run_times": {"this_property": ["PBEsol single point, 2 runs (8 atoms): 4 s (5×5×5 k-mesh) and 6 s (686 k-points) on 4 vCPUs (AMD EPYC).", "PBEsol relaxation (8 atoms, 500 k-points, 5 steps): 7 s on 4 vCPUs (AMD EPYC).", "PBEsol+SOC DFPT electron–phonon coupling with its ground state, Boltzmann resistivity and Eliashberg equations, 2 runs (8 atoms): 30 min (6×6×6 k-mesh, 3×3×3 q-mesh, 18×18×18 fine k- and q-mesh) and 50 min (256 k-points, 32-point q-mesh, 6,912-point fine k- and q-mesh) on 60 vCPUs (Intel Xeon).", "Together these used 80 vCPU-hours."]}}